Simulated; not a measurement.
{"formula": "YSc2PtAu2In3", "space_group": "Amm2", "property": "Mössbauer parameters", "of": {"nucleus": "197Au"}, "method": {"name": "r²SCAN", "program": "dft", "known_error": "Those of linear gold(I) were 11 to 38% too small, and those of square-planar gold(III) up to 1.9 mm/s off, most of all where the measured one is near zero."}, "notes": ["Spin–orbit coupling is left out, which can move the gradients at and beside Pt, Au and In. In our tests it moved some heavy elements' by next to nothing, and Bi's in Bi₂Se₃ by over half.", "The line was fitted to shifts from −1.47 to +2.45 mm/s, so one outside that range may be further off."], "values": {"sites": {"Au": {"isomer_shift_mm_per_s": null, "quadrupole_splitting_mm_per_s": 2.88, "Vzz_1e21_V_per_m2": 27.1, "asymmetry": 0.15, "Vzz_axis": "along a"}}}, "structure": {"cell": {"a": 3.756, "b": 13.209, "c": 7.585}, "sites": [["Y", "2a", 0, 0, 0], ["Sc", "4d", 0, 0.1979, 0.4032], ["Pt", "2a", 0, 0, 0.5969], ["Au", "4e", 0.5, 0.1703, 0.1023], ["In", "2b", 0.5, 0, 0.3395], ["In", "4e", 0.5, 0.133, 0.7299]], "relaxed_in": "r²SCAN", "starting_structure": "a calculated one from the Open Quantum Materials Database"}, "ground_state": {"method": "r²SCAN", "program": "dft", "energy_above_hull_meV_per_atom": 8, "magnetic_order": "none"}, "notes_on_the_results": {"notes": ["The parameters are for atoms at rest. Velocities are for the γ ray of 77.3 keV. The splitting has the sign of eQVzz, for the ground level's tabulated quadrupole moment Q of +547 mb (Stone, IAEA, INDC(NDS)-0833, 2021).", "At Au the isomer shift comes out as +5.08 mm/s.", "By Löwdin's projections in the DFT code, Au's d orbitals hold 9.56 electrons, and dxy + dx²−y² − (dxz + dyz)/2 − dz² is −0.03, with z along the axis of Vzz. These counts move charge from anions to cations, so they compare only between sites with like neighbours, and to about 0.03 electron. A positive imbalance makes Vzz more positive, but uneven p orbitals, which aren't counted, often outweigh it.", "The isomer shift is against a source in Pt, from the density at the nucleus by a straight line that is fitted to the measured shifts of 12 sites. It misses those by nearly a fifth of their range, so the shift isn't given as a value."]}, "run_times": {"this_property": ["r²SCAN single point with electric field gradients (9 atoms, 2,048 k-points): 3.1 min on 4 vCPUs (Intel Xeon).", "r²SCAN single point with electric field gradients on a coarser k-mesh as a check (9 atoms, 1,120 k-points): 2.8 min on 4 vCPUs (Intel Xeon).", "r²SCAN single point (9 atoms, 480 k-points): 58 s on 4 vCPUs (AMD EPYC).", "Together these used 28 vCPU-minutes."]}}